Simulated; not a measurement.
{"formula": "Bi3ReO8", "space_group": "I2_13", "property": "spin–orbit splittings at the band edges", "method": {"name": "r²SCAN with spin–orbit coupling", "program": "dft", "known_error": "In our tests on 11 semiconductors with no atom heavier than tellurium, r²SCAN's split-off energies were typically 5% under the measured ones (in Carrier and Wei, arXiv:cond-mat/0403409), while its gaps are usually too narrow, and its spin splittings have had only one test against measurement (Sakano et al., arXiv:1205.3005)."}, "notes": ["The bands, and so the gap, were made self-consistent with spin–orbit coupling, with no atom moved.", "Coordinates of k are in the reciprocal axes of the conventional cell."], "values": {"r²SCAN_gap_without_the_coupling_eV": 3.06, "r²SCAN_gap_with_the_coupling_eV": 3.04, "valence_top_at": "H", "conduction_bottom_at": "near k = (0.08, 0.08, 0)", "valence_spin_splitting_meV": 0, "valence_spin_splitting_coefficient_α_eV_Å": 0.07, "conduction_spin_splitting_meV": 19}, "structure": {"cell": {"a": 11.581}, "sites": [["Bi", "24c", 0.0994, 0.1341, 0.6143], ["Re", "8a", 0.1301, 0.1301, 0.1301], ["O", "8a", 0.2169, 0.2169, 0.2169], ["O", "8a", 0.4703, 0.4703, 0.4703], ["O", "12b", 0.4782, 0, 0.25], ["O", "12b", 0.7181, 0, 0.25], ["O", "24c", 0.0073, 0.3792, 0.1877]], "relaxed_in": "r²SCAN", "starting_structure": "a calculated one from the Materials Project"}, "ground_state": {"method": "r²SCAN", "program": "dft", "energy_above_hull_meV_per_atom": 0, "magnetic_order": "none"}, "notes_on_the_results": {"notes": ["Without the coupling, neither edge is a threefold level that lies clear of the other bands, so no split-off energy is given.", "Spins at the valence edge: the band's two branches lie within 1 meV of each other. Near H they part by 2αk, with a linear coefficient α of 0.07 eV Å in every direction. The spins point towards the point or away from it, in a radial pattern. Their component along any one axis makes up at most 33% of their squared length, with each direction of k weighted by its splitting squared. Rashba's pattern makes up 0% of the spins' squared length, with the same weights.", "Spins at the conduction edge: the next level's spin isn't opposed to the edge's. The edge and the nearest level with an opposed spin lie 19 meV apart. The edge lies 0.064 Å⁻¹ from Γ, where time reversal makes them meet, and 7.7 meV lower than the band there. At Γ the level is fourfold, or nearly, so no one linear coefficient describes it. In the directions that were tried, a step of 0.004 Å⁻¹ parts the two levels nearest the gap as an α of up to 0.09 eV Å would, which doesn't count.", "The remaining notes are on the crystal's structure and ground state.", "Without spin–orbit coupling, a wide gap in r²SCAN of an oxide of Bi is typically within about 10% of the measured edge of absorption."]}, "run_times": {"this_property": ["r²SCAN+SOC single point with band energies (48 atoms, 3×3×3 k-mesh, with a search for the band edges over many further k-points): 3.1 min on 16 vCPUs (AMD EPYC)."]}}